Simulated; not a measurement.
{"material": "amorphous Zn₅₇In₂₉Ga₁₄ oxide", "nominal_atomic_percent": {"Ga": 6.32, "In": 13.09, "O": 54.85, "Zn": 25.73}, "how_its_cells_were_made": "The learned potential PET-MAD-S 1.6 cooled 6 melts of about 101 atoms (starting temperature 2900 to 3300 K) at 63 to 72 K/ps, with its pressure corrected to DFT's, to 45% of their starting temperature, and then to 300 K in a few ps. VASP, in r²SCAN+rVV10 without spin, then relaxed each glass's atoms and volume at 0 K. Springs kept the hot anions from pairing. So fast a quench leaves more disorder than a real glass has, and the composition may really crystallise or unmix.", "cell": "Number 2 of 6. One cell's values scatter about the glass's.", "atoms_in_the_cell": {"Ga": 6, "In": 14, "O": 56, "Zn": 26}, "structure": {"method": "A learned potential's quench, last relaxed in r²SCAN+rVV10 by our DFT code.", "cubic_cell_side_angstrom": 10.893, "positions_angstrom": {"Ga": [[4.19, 6.77, 0.67], [0.61, 4.35, 9.85], [6.87, 5.47, 1.43], [9.42, 10.21, 9.28], [5.74, 2.7, 0.03], [5.05, 6.89, 3.82]], "In": [[2.36, 8.44, 5.94], [3.62, 8.84, 8.86], [0.73, 0.26, 7.5], [8.81, 2.2, 9.69], [9.37, 2.48, 5.11], [9.97, 5.3, 2.45], [10.8, 7.67, 8.62], [6.58, 7.8, 9.5], [3.7, 0.99, 1.29], [1.79, 3.54, 4.02], [0.02, 1.68, 1.62], [7.6, 2.4, 2.45], [5.92, 6.08, 7.04], [3.66, 0.71, 6.19]], "O": [[4.9, 0.5, 4.48], [3.1, 5.42, 10.85], [8.79, 3.94, 3.55], [10.63, 3.91, 6.01], [0.83, 7.45, 4.83], [3.69, 10.04, 2.07], [1.85, 10.5, 5.72], [3.92, 2.42, 10.58], [0.31, 2.13, 3.64], [9.75, 4.03, 9.15], [3.19, 8.12, 10.78], [8.31, 1.07, 3.92], [7.85, 0.15, 9.61], [4.18, 9.46, 6.83], [1.09, 5.1, 2.84], [7.11, 10.66, 6.5], [0.13, 10.22, 2.9], [2.41, 10.64, 9.0], [4.98, 1.34, 7.79], [6.77, 6.2, 3.11], [1.87, 7.94, 7.91], [2.14, 4.93, 5.63], [9.0, 1.91, 0.92], [5.93, 1.15, 1.11], [8.12, 2.7, 7.0], [3.99, 6.3, 2.42], [3.19, 2.74, 2.44], [8.58, 5.04, 0.9], [10.23, 0.73, 5.98], [0.2, 6.18, 10.19], [8.61, 7.47, 9.76], [6.04, 8.49, 4.23], [1.64, 0.57, 0.96], [0.81, 3.39, 0.5], [3.49, 8.02, 4.29], [3.34, 2.62, 5.17], [5.58, 9.62, 9.65], [6.35, 2.92, 4.25], [7.59, 9.05, 1.34], [4.93, 4.3, 7.67], [5.09, 5.64, 5.18], [8.89, 8.6, 4.85], [6.88, 2.98, 9.56], [5.97, 6.53, 0.21], [2.12, 1.83, 7.42], [10.04, 6.37, 7.22], [9.41, 7.3, 2.42], [1.91, 4.38, 8.6], [7.0, 7.87, 7.34], [10.55, 9.17, 10.38], [7.74, 5.46, 6.16], [1.2, 7.84, 1.94], [10.05, 9.5, 7.7], [4.71, 6.91, 8.6], [10.51, 0.88, 9.3], [6.16, 3.76, 1.47]], "Zn": [[6.31, 10.88, 8.28], [4.63, 2.44, 3.71], [4.56, 9.66, 3.68], [7.7, 8.22, 3.17], [3.32, 1.62, 8.94], [1.58, 7.04, 0.29], [8.93, 10.16, 5.98], [0.44, 5.87, 5.84], [1.39, 3.54, 6.97], [6.71, 10.41, 0.4], [0.5, 0.29, 4.45], [9.24, 8.25, 0.72], [1.09, 10.5, 10.35], [10.53, 8.44, 3.59], [9.11, 4.45, 7.24], [1.81, 9.63, 2.07], [7.07, 4.74, 4.47], [3.6, 5.26, 8.94], [2.14, 6.8, 3.28], [6.73, 1.03, 5.06], [6.3, 2.85, 7.65], [8.6, 7.27, 6.2], [2.68, 3.87, 0.96], [3.93, 4.28, 5.99], [9.07, 5.65, 10.08], [5.99, 9.08, 6.11]]}}, "density": {"method": "The volume that VASP's r²SCAN+rVV10 gave after the learned potential's quench.", "known_error": "It was 4% from the measured density (root mean square) in 45 oxide glasses and dense films.", "g_per_cm3": 5.94}, "thermal_conductivity": {"method": "Calculated by the harmonic theory of Allen and Feldman, in r²SCAN+rVV10 without spin, by our plane-wave PAW DFT code. That relaxed the cell's atoms again at its volume, to 0.003 eV/Å, and found its force constants by perturbation theory, at 500 eV and Γ. They were interpolated to 4×4×4 wavevectors, with the long-ranged forces of the Born charges. A mode's diffusivity sums its couplings to the others by the heat flux, and we gave that sum's delta function a Gaussian's standard deviation of 0.95 meV, which is four spacings of the lower half of the modes. The modes have Bose–Einstein statistics, and the structure is frozen at every temperature. Anharmonicity, the long free paths of sound waves, any electrons' heat and a film's interfaces are left out.", "known_error": "It usually reads low, and it failed its check on films. For about 55 bulk oxide glasses at room temperature, it gave a median 0.8 of the measured value, and 0.65 to 1.1 for eight in ten. About a quarter of those were measured as diffusivities, which we multiplied by our own heat capacities. For 19 oxide and nitride films the median was 0.8 too, but that range was 0.5 to 1.6, and it predicted the changes between one laboratory's films no better than assuming none. In–Zn and In–Ga–Zn oxides read 0.45 to 0.75, and no oxide of Hf or Zr could be checked. Other temperatures are nearly unchecked, and the cold values can be much lower still, as Si₃N₄'s was at 100 K.", "cautions": ["Some of these results are doubtful; see the notes after them."], "at_300_k_w_per_m_k": 0.755, "along_x_y_and_z_at_300_k_w_per_m_k": [0.81, 0.709, 0.745], "by_temperature_w_per_m_k": {"100 K": 0.455, "150 K": 0.58, "200 K": 0.662, "250 K": 0.717, "300 K": 0.755, "400 K": 0.799, "500 K": 0.823, "600 K": 0.837}, "notes_on_the_results": {"cautions": ["In this cell, some interpolated modes away from Γ are imaginary, and are left out."]}}, "dielectric_response": {"method": "Perturbation theory in r²SCAN+rVV10 by our DFT code, on a shifted 2×2×2 mesh, with the ions' part from the harmonic modes at Γ. One soft mode can dominate that part in a cell.", "known_error": "These weren't themselves checked against measurements. In 356 oxide cells both constants were a median 2% above those of a method in VASP, whose static constant erred by about 25% against measured oxides. That one was 1.6 to 1.8 times too high for five of nine films with much La or Zr, and only 0.4 to 0.6 of the four highest measured constants, those of Nb₂O₅, SrTa₂O₆, LaLuO₃ and a bismuth borate.", "electronic_dielectric_constant": 4.31, "static_dielectric_constant": 15.7, "mean_born_charges_e": {"Ga": 2.8, "In": 3.16, "O": -2.06, "Zn": 2.1}}, "run_times": ["r²SCAN+rVV10 relaxation, perturbation theory with a field and Allen–Feldman sums in our DFT code (102 atoms): 694 s on 16 vCPUs (AMD EPYC)."]}